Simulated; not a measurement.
{"formula": "Li2MnUSe4", "space_group": "P2/m", "property": "orbital make-up of the electronic states", "method": {"name": "r²SCAN, with Löwdin's projections of the states", "program": "our DFT code", "known_error": "In our tests on 61 crystals, our DFT code and VASP agreed within 0.05 eV on a centre and 1 point on a share nine times in ten, but another choice of orbitals often changes a share by 10 to 60% of itself, and typically moves a centre by 0.1 eV, or by 0.3 for an early metal's d and 0.7 for a metal's p."}, "notes": ["Our DFT code projects the states on free atoms' orbitals, made orthogonal by Löwdin's method, and our own script averages over energy, so counts and shares are approximate.", "The remaining notes are on the crystal's structure and ground state.", "A partly filled 5f shell has several states in r²SCAN, and a calculation can end in one that is up to 0.1 eV per atom above the lowest, with another gap and another ranking of the magnetic orders.", "The ground state's moments on uranium are the spins alone, without the orbital moments that spin–orbit coupling brings. The real moments on uranium, and their order, may be quite different, or they may vanish.", "r²SCAN puts the filled 5f levels of uranium too high and the empty ones too low, so the real gap may be much wider than r²SCAN's.", "r²SCAN can choose the wrong magnetic order, or give one to a crystal that really has none."], "values": {"filled_shells": null, "shares_of_the_band_edges_percent": null}, "structure": {"cell": {"a": 6.764, "b": 4.028, "c": 6.842, "beta": 108.97}, "sites": [["Li", "1a", 0, 0, 0], ["Li", "1e", 0.5, 0.5, 0], ["Mn", "1f", 0, 0.5, 0.5], ["U", "1g", 0.5, 0, 0.5], ["Se", "2m", 0.2375, 0, 0.7392], ["Se", "2n", 0.2424, 0.5, 0.2442]], "relaxed_in": "r²SCAN", "starting_structure": "a calculated one from the Alexandria database"}, "ground_state": {"method": "r²SCAN", "program": "our DFT code", "energy_above_hull_meV_per_atom": 17, "magnetic_order": "ferromagnetic"}, "notes_on_the_results": {"notes": ["A run for this analysis departs from the ground state's: the bands overlap by at least 0.40 eV where they had a gap of 0.49, though this report still divides filled states from empty ones at the valence-band top. So one of the two isn't converged, or they are in different states. For that reason its figures, which follow, don't count as the crystal's values. Filled states per atom, of the shells that this analysis covers, with their centre, and in brackets their mean energies around the 10% and the 90% mark: Mn 3d, 5.3 electrons at −4.25 eV (−5.15 to −2.47); U 6d, 2.4 electrons at −5.45 eV (−13.82 to −2.57); U 5f, 3.7 electrons at −1.40 eV (−3.17 to −0.17); Se 4p, 4.8 electrons at −3.68 eV (−5.26 to −2.16). Energies are from the valence-band top, and states are counted down to −12 eV, or −17 for U 6d and Se 4p. A shell may have gaps between its marks, and a little weight in a distant band can pull either one far out. The d shell of U is wide enough to take in part of its neighbours' states, so its count can be too high. In reality the 5f states of U are much changed by spin–orbit coupling and by correlation, which are left out, so their figures are only a rough guide.", "A run for this analysis departs from the ground state's: the bands overlap by at least 0.40 eV where they had a gap of 0.49, though this report still divides filled states from empty ones at the valence-band top. So one of the two isn't converged, or they are in different states. For that reason its figures, which follow, don't count as the crystal's values. States within 0.3 eV of the valence-band top: 74% U 5f, 20% Se 4p, 1% U 6d, 1% Mn 3d and 4% in other orbitals. The highest filled state itself is 56% U 5f, 42% Se 4p and 2% Mn 3d. States within 0.3 eV of the conduction-band bottom: 82% U 5f, 13% Se 4p, 1% U 6d, 1% Mn 3d and 3% in other orbitals. The lowest empty state itself is 78% U 5f, 16% Se 4p, 2% Mn 3d and 4% in other orbitals. The analysis covers only Mn 3d, U 6d, U 5f and Se 4p, so any other shell, such as the s of Li, Mn and U, counts among the other orbitals, however large its part. The other spin's edge lies 1.26 eV below the top and 0.61 eV above the bottom. The top and the bottom have the same spin. In reality the 5f states of U are much changed by spin–orbit coupling and by correlation, which are left out, so their figures are only a rough guide."]}, "run_times": {"this_property": ["Our DFT code, r²SCAN single point with density of states, 2 runs (8 atoms, 1,134-point k-mesh for the density of states, spin-polarised): 55 s (175 k-points) and 95 s (490 k-points) on 16 vCPUs (Intel Xeon)."]}}